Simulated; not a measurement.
{"formula": "V2W5", "space_group": "C2/m", "property": "plasma frequency and Fermi velocity", "method": {"name": "r²SCAN", "program": "The DFT code and BoltzTraP2 26.3.1", "known_error": "In our tests on 28 metals, its plasma frequencies missed the measured ones by 13% in the median and were mostly too high, most of all in the magnets Fe and FeSn, at 1.7 and 2.6 times the measured."}, "notes": ["BoltzTraP2 interpolated the bands from 3946 irreducible k-points. The sums over the Fermi surface are at 300 K, without spin–orbit coupling. The plasma frequency is Drude's, unscreened. All electrons are taken to have one mean free path λ, which isn't calculated. Correlations that make electrons heavier are left out."], "values": {"plasma_frequency_eV": 6.52, "rms_fermi_velocity_1e5_m_per_s": 7.68, "resistivity_times_mean_free_path_1e-16_ohm_m2": 9.38, "lowest_plasma_frequency_eV": 6.3, "highest_plasma_frequency_eV": 6.71, "resistivity_times_mean_free_path_along_best_axis_1e-16_ohm_m2": 9.02, "resistivity_times_mean_free_path_along_worst_axis_1e-16_ohm_m2": 9.9}, "structure": {"cell": {"a": 9.845, "b": 3.115, "c": 6.96, "beta": 98.12}, "sites": [["V", "4i", 0.4292, 0, 0.2866], ["W", "2a", 0, 0, 0], ["W", "4i", 0.1412, 0, 0.4306], ["W", "4i", 0.2851, 0, 0.8559]], "relaxed_in": "r²SCAN", "starting_structure": "a calculated one from the Alexandria database"}, "ground_state": {"method": "r²SCAN", "program": "dft", "energy_above_hull_meV_per_atom": 3, "magnetic_order": "none"}, "notes_on_the_results": {"notes": ["The plasma frequency is 6.71 eV along b, 6.55 at 11° from c and 6.30 at 11° from the normal to the bc plane, with a root mean square of 6.52. On their own k-mesh, these sums have 0.42 states per eV and atom at the Fermi level.", "The resistivity times λ is 9.02 × 10⁻¹⁶ Ω m² along b, 9.27 along c and 9.90 normal to the bc plane, with a harmonic mean of 9.38."]}, "run_times": {"this_property": ["r²SCAN single point with band energies, 9 runs (7 atoms, 480 k-points): from 8 s (bands at 208 k-points) to 22 s (bands at 1,403 k-points) on 16 vCPUs (AMD EPYC), summing to 2.0 min.", "BoltzTraP2, band interpolation and Boltzmann transport, 3 runs (7 atoms, 7 bands): from 13 s (208 irreducible k-points) to 27 s (1,403 irreducible k-points) on 4 vCPUs (AMD EPYC), summing to 61 s.", "BoltzTraP2, band interpolation and Boltzmann transport (7 atoms, 7 bands, 3,946 irreducible k-points): 30 s on 32 vCPUs (AMD EPYC).", "Together these used 53 vCPU-minutes."]}}